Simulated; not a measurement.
{"formula": "PtS", "space_group": "P4_2/mmc", "property": "an error bar on a formation energy", "method": {"name": "BEEF-vdW's ensemble, starting from the crystal as relaxed in r²SCAN", "program": "VASP 6.6.1", "settings": {"compare": "elements"}, "run_in": "BEEF-vdW", "as_run": ["Energies in BEEF-vdW, by VASP. Each spread is one standard deviation over its ensemble of functionals, with the structures and densities held.", "The crystal was relaxed again in BEEF-vdW, without spin, as its ground state had no moments, and its volume grew by 3.5%."], "by_quantity": ["formation energy: BEEF-vdW, with its ensemble's spread"], "in_general": "The crystal, its elements and competing phases are relaxed in BEEF-vdW, a trained functional with an ensemble of variants (Wellendorff et al., 2012). Of our 124 nonmagnetic compounds, 65% had a measured enthalpy within one spread. BEEF-vdW's formation enthalpies were 0.18 eV per atom too shallow for insulators, 0.12 for carbides, nitrides and borides, and about right for intermetallics. The spread misses errors that all variants share, as in NiO. VASP gives the energies, their parts, forces and stresses, and ASE makes the ensemble's members from the parts. Our own scripts step the structures to their minima, take differences between phases, and work out the members' spread and shares."}, "notes": ["Energies in BEEF-vdW, by VASP. Each spread is one standard deviation over its ensemble of functionals, with the structures and densities held.", "It wasn't set against any competing phase."], "structure": {"cell": {"a": 3.495, "c": 6.112}, "sites": [["Pt", "2c", 0, 0.5, 0], ["S", "2e", 0, 0, 0.25]], "relaxed_in": "r²SCAN", "starting_structure": "a measured one from the Crystallography Open Database"}, "values": {"formation_energy_in_BEEF-vdW_in_eV_per_atom": -0.407, "spread_of_the_formation_energy_over_BEEF-vdW's_ensemble_in_eV_per_atom": 0.119}, "notes_on_the_results": {"notes": ["The crystal was relaxed again in BEEF-vdW, without spin, as its ground state had no moments, and its volume grew by 3.5%.", "Formation energy: −0.407 eV per atom, with a spread of 0.119, from fcc Pt (space group Fm-3m, ferromagnetic in BEEF-vdW, unlike the real metal) and orthorhombic S₈ (space group Fddd)."], "on_the_method": {"uncertainty_of_the_calculation": {"formation energy": "0.12 eV per atom"}}}, "run_times": {"this_calculation": ["VASP, BEEF-vdW single point, 3 runs (4 atoms): from 11 s (64 k-points, light settings) to 43 s (288 k-points) on 16 vCPUs, summing to 90 s.", "The learned potential PET-OMat, finite-difference Hessian to precondition DFT's relaxation (4 atoms): 11 s on 4 vCPUs (AMD EPYC).", "VASP, BEEF-vdW relaxation (4 atoms, 128 k-points, 3 steps): 46 s on 16 vCPUs (AMD EPYC).", "VASP, BEEF-vdW single point with its error ensemble, 2 runs: 27 s (4 atoms, 294 k-points) and 28 s (1 atom, 19×19×19 k-mesh, spin-polarised) on 16 vCPUs.", "VASP, BEEF-vdW single point with its error ensemble (32 atoms, 32 k-points): 2.8 min on 32 vCPUs (AMD EPYC).", "Together these used 2.3 vCPU-hours."]}}